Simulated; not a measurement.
{"formula": "KNiAu3(CN)6", "space_group": "P312", "property": "Bader charges", "method": {"name": "r²SCAN, with Bader's analysis of the density", "program": "our DFT code", "known_error": "In our tests on over 100 crystals, our DFT code's and VASP's mean charges of an element differed by 0.01 e in the median, and by about 0.3 e at most, in perchlorates, where our DFT code's match a calculation with all the electrons."}, "notes": ["A Bader charge is not an oxidation state: in a salt it's usually smaller, and in an alloy it also counts how the atoms share the space.", "Our own script averages the atoms' charges, and gives any maximum of the density on a bond between two like atoms of a non-metal or metalloid to those atoms.", "The values leave out spin–orbit coupling.", "The remaining notes are on the crystal's structure and ground state.", "With spin–orbit coupling a gap in r²SCAN is usually too narrow, so it needn't be nearer the real one than the gap without.", "r²SCAN can choose the wrong magnetic order, or give one to a crystal that really has none."], "caution": "The crystal's structure or ground state is in some doubt; see the notes after the results.", "structure": {"cell": {"a": 6.815, "c": 7.671}, "sites": [["K", "1a", 0, 0, 0], ["Ni", "1c", "1/3", "2/3", 0], ["Au", "3k", 0.8289, 0.1711, 0.5], ["C", "6l", 0.3398, 0.0093, 0.2853], ["N", "6l", 0.0923, 0.4267, 0.1623]], "relaxed_in": "r²SCAN", "starting_structure": "a calculated one from the Materials Project"}, "values": {"mean_charges_e": {"K": 0.89, "Ni": 1.4, "Au": 0.34, "C": 0.89, "N": -1.44}, "mean_basin_volumes_Å3": {"K": 20.9, "Ni": 8.6, "Au": 26.4, "C": 11.8, "N": 19.0}}, "ground_state": {"method": "r²SCAN", "program": "our DFT code", "energy_above_hull_meV_per_atom": 228, "magnetic_order": "ferromagnetic", "kind_of_order_is_decided_in_this_method": false}, "notes_on_the_results": {"notes": ["The basins leave out 5% of the cell, where the density is under 0.001 electrons per bohr³.", "The remaining notes are on the crystal's structure and ground state.", "The magnetic order is undecided, since the lowest states are too close to rank with confidence.", "The gap depends on the order: in r²SCAN and on the same k-points, another state, with opposed spins and no net moment, has a gap that is 0.09 eV wider.", "Without a U, the gap in r²SCAN of a compound with moments on an open d shell can be several times too narrow."]}, "run_times": {"this_property": ["Our DFT code, r²SCAN single point with Bader charges (17 atoms, 150 k-points, spin-polarised): 29 s on 16 vCPUs (AMD EPYC)."]}}